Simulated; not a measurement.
{"formula": "Ca2AuBi", "space_group": "P4/mmm", "property": "electric field gradients and quadrupole couplings", "method": {"name": "r²SCAN+rVV10", "program": "dft", "known_error": "These runs use's own PAW data, which differ from the ground state's."}, "notes": ["Spin–orbit coupling is left out, which can move the gradients at and beside Au and Bi. In our tests it moved some heavy elements' by next to nothing, and Bi's in Bi₂Se₃ by over half."], "caution": "Some of these results are doubtful; see the notes after them.", "values": {"sites": {"Ca": {"Vzz_1e21_V_per_m2": -0.47, "asymmetry": 0.0, "isotope": "43Ca", "quadrupole_coupling_size_MHz": 0.467, "highest_NQR_line_MHz": 0.1}, "Au": {"Vzz_1e21_V_per_m2": 17.1, "asymmetry": 0.0, "isotope": "197Au", "quadrupole_coupling_size_MHz": 227, "highest_NQR_line_MHz": 113}, "Bi": {"Vzz_1e21_V_per_m2": -33.6, "asymmetry": 0.0, "Vzz_axis": "along c", "isotope": "209Bi", "quadrupole_coupling_size_MHz": 342, "highest_NQR_line_MHz": 57.1}}}, "structure": {"cell": {"a": 3.703, "c": 7.694}, "sites": [["Ca", "2g", 0, 0, 0.2262], ["Au", "1c", 0.5, 0.5, 0], ["Bi", "1d", 0.5, 0.5, 0.5]], "relaxed_in": "r²SCAN+rVV10", "starting_structure": "a calculated one from the Open Quantum Materials Database"}, "ground_state": {"method": "r²SCAN+rVV10", "program": "dft", "energy_above_hull_meV_per_atom": 123, "magnetic_order": "none"}, "notes_on_the_results": {"notes": ["The gradients are for atoms at rest. Vzz is the tensor's principal value of largest size. A coupling is the size of eQVzz/h, for the isotope's tabulated quadrupole moment Q (Stone, IAEA, INDC(NDS)-0833, 2021, and for Bi arXiv:2503.19488).", "By Löwdin's projections in the DFT code, Bi's p orbital along the axis of Vzz holds 1.38 electrons, and the two across it 1.21 each on average. These counts move charge from anions to cations, so they compare only between sites with like neighbours, and to about 0.03 electron. In our tests an imbalance of under 0.2 electron followed the gradient poorly.", "The gradient at Au is less sure than the known error says. Those of linear gold(I) were 11 to 38% too small, and those of square-planar gold(III) up to 1.9 mm/s off, most of all where the measured one is near zero.", "At Ca and Au, a coarser mesh of k-points may change the gradient by up to a quarter, or by 0.04 × 10²¹ V/m² where it is small.", "The remaining notes are on the crystal's structure and ground state.", "Another structure of this formula, one from our own calculations in space group P2_1/m, lies 113 meV per atom below the crystal."]}, "run_times": {"this_property": ["r²SCAN+rVV10 single point with electric field gradients (4 atoms, 9,680 k-points): 60 s on 4 vCPUs (Intel Xeon).", "r²SCAN+rVV10 single point with electric field gradients on a coarser k-mesh as a check (4 atoms, 3,584 k-points): 44 s on 4 vCPUs (Intel Xeon).", "r²SCAN+rVV10 single point (4 atoms, 1,944 k-points): 30 s on 4 vCPUs (Intel Xeon).", "Together these used 8.9 vCPU-minutes."]}}